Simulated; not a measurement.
{"formula": "CsCl", "space_group": "Fm-3m", "property": "electronic permittivity and Born charges", "method": {"name": "HSE06 perturbation theory, with the ions held, on the structure from r²SCAN+rVV10", "program": "dft", "known_error": "In our tests of HSE06 on 19 crystals without moments, the electronic permittivity was typically 2% from the measured one, and at worst 35% too low."}, "notes": ["The indices and the reflectance, at normal incidence, hold well below the gap and above the vibrations, and the polarisability is by Clausius and Mossotti's relation.", "The structure's stability wasn't tested in HSE06.", "The remaining notes are on the crystal's structure and ground state.", "A real form can lie above another if it is made at high pressure or temperature. DFT can also misrank two forms, as r²SCAN puts rutile above anatase, and hcp Co above bcc.", "The gap of a halide in r²SCAN+rVV10 is typically 25 to 35% too narrow, by our tests."], "structure": {"cell": {"a": 6.923}, "sites": [["Cs", "4a", 0, 0, 0], ["Cl", "4b", 0.5, 0.5, 0.5]], "relaxed_in": "r²SCAN+rVV10", "starting_structure": "a calculated one from the Materials Project"}, "values": {"electronic_permittivity": 2.34, "refractive_index": 1.53, "principal_refractive_indices": [1.529, 1.529, 1.529], "birefringence": 0.0, "reflectance_below_the_gap": 0.044, "electronic_polarisability_Å3_per_formula_unit": 6.1, "electronic_permittivity_tensor": [[2.34, 0, 0], [0, 2.34, 0], [0, 0, 2.34]], "born_charges_e": [{"site": "Cs", "mean": 1.24}, {"site": "Cl", "mean": -1.24}]}, "measured": ["Measured on CsCl (Pm-3m): electronic permittivity 2.62 (optical frequencies).", "Measured on CsCl (phase not stated): electronic permittivity 2.6 (square of refractive index, labelled sodium D line).", "Measured: refractive index 1.534 (at 589 nm, 6-coordinate polymorph).", "Measured: refractive index 1.534 (rock-salt, at 589 nm, high-temperature phase).", "Measured: refractive index 1.543 (rock-salt, at 486 nm, high-temperature phase)."], "ground_state": {"method": "r²SCAN+rVV10", "program": "dft", "energy_above_hull_meV_per_atom": 39, "magnetic_order": "none"}, "notes_on_the_results": {"notes": ["The remaining notes are on the crystal's structure and ground state.", "The crystal lies 39 meV per atom above another structure of this formula, a measured one (COD 9008789) in space group Pm-3m."]}, "run_times": {"this_property": ["HSE06 single point (2 atoms, 3×3×3 k-mesh): 3 s on 16 vCPUs (Intel Xeon).", "HSE06 DFPT permittivity and Born charges with their ground state (2 atoms, 3×3×3 k-mesh, further k-points of its own for the field's response): 11 s on 16 vCPUs (Intel Xeon).", "Together these used 3.7 vCPU-minutes."]}}